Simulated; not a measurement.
{"material": "ZrB₂ on O-terminated diamond(111)", "family": "contacts to diamond", "design": {"semiconductor": "diamond", "face": "(111)", "contact": "ZrB2", "termination": "O"}, "name": "ZrB₂ on O-terminated diamond(111)", "semiconductor": "diamond", "semiconductor_face": "(111)", "contact": "ZrB2", "contact_structure": "AlB₂ type", "contact_space_group": "P6/mmm", "spin": "none, so any magnetic order is left out", "terminating_element": "O", "segregated_element": null, "method": "Periodic cells of alternating semiconductor and contact, each with two interfaces and its own orientation of the contact, which takes the strain. The learned potential PET-MAD chose each cell's endings and arrangement. Our DFT code then relaxed all but the semiconductor's middle in r²SCAN (PAW, 480 eV). A barrier joins r²SCAN's Fermi level to the bulk's HSE06 band edges through the electrostatic potential in that middle, with spin–orbit coupling in the valence edge. It and the interface energy are means of the cell's two interfaces. The interface energy is against the bulk semiconductor and the strained contact, whose strain energy is the learned potential's, at the chemical potentials given, which are in the middle of any range that is left free, and against the pure element for any added atoms. That with no reservoir has each cell at the potentials that favour it least, of those that the two crystals allow. A relaxation has settled once its forces are under 0.12 eV/Å and the next step promises under 0.03 eV, or once they are under 0.35 eV/Å and two steps have gained under 0.03 eV.", "check_against_measurements": {"summary": "This method failed its comparison with measurements on such contacts. Against published hole barriers of 38 contacts on bare or terminated diamond, it was 0.62 eV off (root mean square), and 0.31 eV too high on average. The difference between two contacts or terminations was 0.66 eV off, which ties with the 0.67 eV of predicting none. Compounds and interface energies are unchecked. That comparison came before terminated faces were made to keep their order, and a rerun of most of those cases was no better. The calculated gap is 5.30 eV, against a measured 5.47 (as quoted by Baumann and Nemanich, Journal of Applied Physics 83, 2072, 1998). So these values are this method's, and aren't known to be a real contact's.", "properties": {}}, "notes": ["with one cell, the barrier is that of the arrangement found, and another search could give a different one", "the interface energy includes the added atoms' binding, against their own gas or crystal, so it can be negative", "every interface is clean and at 0 K; the search lets the outer 3 to 4 Å of each crystal mix, which for a reactive metal can take up most or all of the contact, as that may be only 11 Å thick", "the search is short and can miss the lowest arrangement, and the barriers have no image lowering or band bending", "the k-mesh is shifted to leave out the zone's centre, so states at a band's very edge aren't sampled; a negative barrier means that the Fermi level lies in the band, and its size is rough", "VASP supplied the band edges' small steps from the k-mesh to the true extrema, and the spin–orbit shift", "each face has one terminating atom for each of its outer atoms, and the search favoured arrangements that keep that layer on it under the contact"], "electron_barrier_eV": 4.15, "hole_barrier_eV": 1.15, "hse06_band_gap_eV": 5.3, "interface_energy_J_per_m2": -5.5, "interface_energy_with_no_reservoir_J_per_m2": -4.17, "values_are": "means over the cells", "cells_without_a_result": 0, "barrier_standard_error_eV": 0.52, "barrier_standard_error_is": "from the 0.52 eV by which such a contact's cells usually scatter", "chemical_potentials_against_the_elements_eV": {"C": 0.0, "Zr": -1.6, "B": -0.8}, "cells": [{"contact_face": "(0001)", "contact_strains_percent": [5.1, 5.1], "area_angstrom2": 38.4, "formula": "C140B32O14Zr20", "electron_barrier_eV": 4.15, "hole_barrier_eV": 1.15, "interface_energy_J_per_m2": -5.5, "k_mesh": [6, 6, 1], "largest_force_eV_per_angstrom": 0.224, "relaxation_settled": true, "thickest_mixed_layer_angstrom": 0.0, "contact_atoms": 52, "contact_atoms_over_3.6_angstrom_from_the_semiconductors": 44, "structure_from_the_learned_potential": {"lattice_angstrom": [[-1.259, 6.541, 0.0], [-5.035, -4.361, 0.0], [1.897, 2.544, 38.614]], "species": ["B", "B", "B", "B", "B", "B", "B", "B", "Zr", "Zr", "Zr", "Zr", "O", "O", "O", "O", "O", "O", "O", "C", "C", "C", "C", "C", "C", "C", "C", "C", "C", "C", "C", "C", "C", "C", "C", "C", "C", "C", "C", "C", "C", "C", "C", "C", "C", "C", "C", "C", "C", "C", "C", "C", "C", "C", "C", "C", "C", "C", "C", "C", "C", "C", "C", "C", "C", "C", "C", "C", "C", "C", "C", "C", "C", "C", "C", "C", "C", "C", "C", "C", "C", "C", "C", "C", "C", "C", "C", "C", "C", "C", "C", "C", "C", "C", "C", "C", "C", "C", "C", "C", "C", "C", "C", "C", "C", "C", "C", "C", "C", "C", "C", "C", "C", "C", "C", "C", "C", "C", "C", "C", "C", "C", "C", "C", "C", "C", "C", "C", "C", "C", "C", "C", "C", "C", "C", "C", "C", "C", "C", "C", "C", "C", "C", "C", "C", "C", "C", "C", "C", "C", "C", "C", "C", "C", "C", "C", "C", "C", "C", "O", "O", "O", "O", "O", "O", "O", "Zr", "Zr", "Zr", "Zr", "B", "B", "B", "B", "B", "B", "B", "B", "Zr", "Zr", "Zr", "Zr", "B", "B", "B", "B", "B", "B", "B", "B", "Zr", "Zr", "Zr", "Zr", "B", "B", "B", "B", "B", "B", "B", "B", "Zr", "Zr", "Zr", "Zr"], "cartesian_positions_angstrom": [[-2.519, -0.001, -15.176], [-3.108, -1.844, -15.138], [-3.822, 1.428, -15.137], [-0.629, 0.411, -15.137], [-5.06, -2.188, -15.109], [-5.65, 1.07, -15.11], [-3.142, 3.293, -15.109], [-1.261, 3.632, -15.096], [-4.299, -0.485, -13.427], [-2.471, 5.242, -13.427], [-2.048, 1.782, -13.426], [-5.036, 2.905, -13.398], [-2.513, -0.002, -12.067], [-3.79, -2.126, -11.982], [-3.718, 2.168, -11.98], [-1.298, 6.498, -11.983], [-5.126, 0.061, -11.824], [-2.522, 4.249, -11.826], [-1.154, 2.231, -11.828], [-2.516, -0.003, -10.59], [-3.78, -2.164, -10.561], [-1.261, 6.53, -10.563], [-3.759, 2.18, -10.558], [-5.054, 0.014, -10.474], [-2.516, 4.334, -10.476], [-1.234, 2.191, -10.478], [-5.032, 2.909, -10.061], [-3.768, 0.728, -10.031], [-2.518, -1.454, -10.029], [-1.255, 0.721, -10.036], [-2.51, 2.896, -9.977], [-5.027, -1.448, -9.977], [-1.268, 5.093, -9.976], [-5.028, 2.903, -8.492], [-3.761, 0.726, -8.476], [-2.518, -1.444, -8.474], [-1.26, 0.716, -8.479], [-5.025, -1.457, -8.457], [-2.51, 2.9, -8.459], [-1.256, 5.096, -8.456], [-5.027, -2.916, -7.962], [-5.025, 1.454, -7.958], [-3.772, 3.633, -7.968], [-1.254, -0.726, -7.947], [-3.773, -0.728, -7.95], [-1.251, 3.636, -7.944], [-2.513, 1.451, -7.949], [-5.03, -2.914, -6.42], [-5.024, 1.457, -6.414], [-3.775, 3.637, -6.424], [-1.259, -0.728, -6.412], [-1.252, 3.631, -6.412], [-2.51, 1.449, -6.414], [-3.767, -0.728, -6.414], [-2.514, 4.359, -5.904], [0.004, -0.004, -5.906], [-1.252, 2.175, -5.9], [-3.767, 2.183, -5.902], [-5.027, -0.001, -5.905], [-3.772, -2.183, -5.903], [-2.512, -0.0, -5.895], [-2.518, 4.361, -4.363], [-1.26, 2.178, -4.361], [-3.775, 2.182, -4.361], [-5.03, -0.001, -4.365], [-5.028, -4.361, -4.366], [-2.518, -0.001, -4.358], [-3.778, -2.181, -4.362], [-5.036, -1.456, -3.851], [-1.254, 5.087, -3.854], [-3.775, 0.728, -3.848], [-5.032, 2.908, -3.849], [-1.255, 0.723, -3.852], [-2.517, 2.909, -3.849], [-2.519, -1.454, -3.849], [-5.036, -1.454, -2.313], [-1.259, 5.088, -2.313], [-3.777, 0.727, -2.313], [-5.036, 2.907, -2.313], [-1.259, 0.727, -2.313], [-2.518, 2.907, -2.313], [-2.518, -1.454, -2.313], [-3.777, -0.727, -1.799], [-5.036, 1.454, -1.799], [-2.518, 1.454, -1.799], [-3.777, 3.634, -1.799], [-5.036, -2.907, -1.799], [-1.259, 3.634, -1.799], [-1.259, -0.727, -1.799], [-3.777, -0.727, -0.257], [-5.036, 1.454, -0.257], [-2.518, 1.454, -0.257], [-3.777, 3.634, -0.257], [-5.036, -2.907, -0.257], [-1.259, 3.634, -0.257], [-1.259, -0.727, -0.257], [-2.518, 0.0, 0.257], [-3.777, 2.18, 0.257], [-1.259, 2.18, 0.257], [-2.518, 4.361, 0.257], [-3.777, -2.18, 0.257], [-5.036, 0.0, 0.257], [-1.259, 6.541, 0.257], [-2.518, 0.0, 1.799], [-3.777, 2.18, 1.799], [-1.259, 2.18, 1.799], [-2.518, 4.361, 1.799], [-3.777, -2.18, 1.799], [-5.036, 0.0, 1.799], [-1.259, 6.541, 1.799], [-1.259, 0.727, 2.313], [-2.518, 2.907, 2.313], [-5.036, -1.454, 2.313], [-1.259, 5.088, 2.313], [-2.518, -1.454, 2.313], [-3.777, 0.727, 2.313], [-5.036, 2.907, 2.313], [-1.261, 0.728, 3.846], [-2.517, 2.902, 3.852], [-5.034, -1.454, 3.852], [-1.26, 5.087, 3.851], [-2.514, -1.452, 3.854], [-3.78, 0.727, 3.852], [-5.038, 2.909, 3.849], [-3.777, 3.631, 4.358], [-1.257, -0.722, 4.363], [-5.039, -2.91, 4.362], [-3.776, -0.724, 4.365], [-2.517, 1.449, 4.365], [-5.04, 1.455, 4.363], [-1.255, 3.632, 4.366], [-3.776, 3.633, 5.891], [-5.037, -2.91, 5.902], [-2.512, 1.448, 5.902], [-1.26, -0.724, 5.899], [-3.776, -0.718, 5.911], [-5.042, 1.449, 5.907], [-1.256, 3.633, 5.911], [-3.782, -2.177, 6.402], [-3.773, 2.17, 6.401], [-2.517, 4.367, 6.405], [-1.27, 6.539, 6.429], [-1.254, 2.174, 6.423], [-2.51, 0.008, 6.43], [-5.036, -0.0, 6.44], [-3.787, -2.19, 7.92], [-3.767, 2.176, 7.921], [-2.52, 4.368, 7.926], [-1.256, 2.178, 7.975], [-0.003, 0.002, 7.984], [-2.521, 0.004, 7.984], [-5.04, 0.001, 8.008], [-2.54, -1.467, 8.422], [-5.01, 2.895, 8.428], [-2.518, 2.929, 8.424], [-5.03, -1.467, 8.505], [-3.773, 0.739, 8.506], [-1.275, 5.089, 8.509], [-1.263, 0.73, 8.538], [-2.615, -1.51, 9.773], [-4.937, 2.849, 9.778], [-2.516, 3.021, 9.774], [-1.313, 5.099, 9.932], [-3.734, 0.764, 9.929], [-5.01, -1.508, 9.927], [-1.26, 0.722, 10.017], [-5.033, -0.004, 11.344], [-1.731, -1.063, 11.374], [-2.569, 2.023, 11.373], [-4.517, -3.156, 11.374], [-3.775, 3.629, 13.041], [-3.752, -1.454, 13.055], [-4.423, 1.83, 13.054], [-1.893, 3.969, 13.056], [-0.669, 2.564, 13.082], [-1.215, 5.832, 13.083], [-3.145, 0.309, 13.083], [-1.258, 0.721, 13.12], [-1.883, -1.099, 14.816], [-4.402, -3.27, 14.816], [-2.522, 2.175, 14.816], [-5.034, -0.005, 14.812], [-1.256, 0.723, 16.545], [-3.774, -1.456, 16.542], [-1.884, 3.993, 16.542], [-4.405, 1.813, 16.543], [-1.255, 5.812, 16.544], [-3.774, 3.63, 16.543], [-0.628, 2.54, 16.544], [-3.143, 0.358, 16.545], [-1.885, -1.093, 18.277], [-4.403, -3.273, 18.278], [-2.515, 2.177, 18.278], [-5.033, -0.003, 18.28], [-1.253, 0.725, 20.016], [-3.773, -1.454, 20.016], [-1.885, 3.994, 20.016], [-4.402, 1.815, 20.017], [-1.255, 5.813, 20.018], [-3.77, 3.632, 20.017], [-0.625, 2.541, 20.015], [-3.142, 0.359, 20.018], [-1.883, -1.092, 21.745], [-4.395, -3.272, 21.74], [-2.515, 2.173, 21.74], [-5.034, 0.003, 21.74]]}, "structure_relaxed_in_r2scan": {"lattice_angstrom": [[-1.259, 6.541, 0.0], [-5.035, -4.361, 0.0], [1.893, 2.548, 38.664]], "species": ["B", "B", "B", "B", "B", "B", "B", "B", "Zr", "Zr", "Zr", "Zr", "O", "O", "O", "O", "O", "O", "O", "C", "C", "C", "C", "C", "C", "C", "C", "C", "C", "C", "C", "C", "C", "C", "C", "C", "C", "C", "C", "C", "C", "C", "C", "C", "C", "C", "C", "C", "C", "C", "C", "C", "C", "C", "C", "C", "C", "C", "C", "C", "C", "C", "C", "C", "C", "C", "C", "C", "C", "C", "C", "C", "C", "C", "C", "C", "C", "C", "C", "C", "C", "C", "C", "C", "C", "C", "C", "C", "C", "C", "C", "C", "C", "C", "C", "C", "C", "C", "C", "C", "C", "C", "C", "C", "C", "C", "C", "C", "C", "C", "C", "C", "C", "C", "C", "C", "C", "C", "C", "C", "C", "C", "C", "C", "C", "C", "C", "C", "C", "C", "C", "C", "C", "C", "C", "C", "C", "C", "C", "C", "C", "C", "C", "C", "C", "C", "C", "C", "C", "C", "C", "C", "C", "C", "C", "C", "C", "C", "C", "O", "O", "O", "O", "O", "O", "O", "Zr", "Zr", "Zr", "Zr", "B", "B", "B", "B", "B", "B", "B", "B", "Zr", "Zr", "Zr", "Zr", "B", "B", "B", "B", "B", "B", "B", "B", "Zr", "Zr", "Zr", "Zr", "B", "B", "B", "B", "B", "B", "B", "B", "Zr", "Zr", "Zr", "Zr"], "cartesian_positions_angstrom": [[-2.521, -0.014, -15.188], [-3.092, -1.837, -15.164], [-3.826, 1.412, -15.148], [-0.633, 0.414, -15.152], [-5.068, -2.19, -15.13], [-5.649, 1.057, -15.143], [-3.133, 3.3, -15.129], [-1.257, 3.636, -15.136], [-4.293, -0.509, -13.425], [-2.459, 5.255, -13.421], [-2.064, 1.774, -13.424], [-5.036, 2.907, -13.412], [-2.52, -0.001, -12.081], [-3.793, -2.13, -11.982], [-3.727, 2.173, -11.986], [-1.298, 6.507, -11.987], [-5.115, 0.074, -11.833], [-2.539, 4.254, -11.827], [-1.157, 2.223, -11.834], [-2.519, -0.003, -10.601], [-3.781, -2.169, -10.569], [-1.268, 6.532, -10.572], [-3.76, 2.179, -10.574], [-5.052, 0.014, -10.485], [-2.52, 4.338, -10.483], [-1.239, 2.192, -10.488], [-5.033, 2.905, -10.072], [-3.766, 0.73, -10.041], [-2.523, -1.45, -10.04], [-1.26, 0.72, -10.043], [-2.518, 2.896, -9.984], [-5.025, -1.45, -9.988], [-1.267, 5.094, -9.988], [-5.036, 2.903, -8.499], [-3.767, 0.728, -8.484], [-2.52, -1.447, -8.485], [-1.258, 0.72, -8.486], [-5.024, -1.453, -8.463], [-2.521, 2.899, -8.46], [-1.264, 5.097, -8.463], [-5.03, -2.91, -7.97], [-5.031, 1.454, -7.972], [-3.783, 3.634, -7.971], [-1.263, -0.725, -7.959], [-3.769, -0.724, -7.959], [-1.256, 3.635, -7.958], [-2.514, 1.447, -7.961], [-5.035, -2.909, -6.424], [-5.033, 1.454, -6.427], [-3.779, 3.634, -6.425], [-1.262, -0.725, -6.419], [-1.261, 3.633, -6.419], [-2.518, 1.454, -6.422], [-3.775, -0.723, -6.419], [-2.521, 4.361, -5.908], [0.002, -0.0, -5.909], [-1.259, 2.178, -5.907], [-3.778, 2.181, -5.909], [-5.036, 0.0, -5.91], [-3.775, -2.181, -5.913], [-2.517, 0.004, -5.904], [-2.521, 4.36, -4.367], [-1.257, 2.18, -4.368], [-3.78, 2.18, -4.368], [-5.036, 0.001, -4.37], [-5.036, -4.359, -4.367], [-2.519, 0.0, -4.367], [-3.778, -2.18, -4.371], [-5.035, -1.452, -3.857], [-1.259, 5.087, -3.857], [-3.777, 0.726, -3.855], [-5.037, 2.908, -3.855], [-1.261, 0.728, -3.856], [-2.518, 2.904, -3.857], [-2.52, -1.452, -3.855], [-5.036, -1.454, -2.313], [-1.259, 5.088, -2.313], [-3.777, 0.727, -2.313], [-5.036, 2.907, -2.313], [-1.259, 0.727, -2.313], [-2.518, 2.907, -2.313], [-2.518, -1.454, -2.313], [-3.777, -0.727, -1.799], [-5.036, 1.454, -1.799], [-2.518, 1.454, -1.799], [-3.777, 3.634, -1.799], [-5.036, -2.907, -1.799], [-1.259, 3.634, -1.799], [-1.259, -0.727, -1.799], [-3.777, -0.727, -0.257], [-5.036, 1.454, -0.257], [-2.518, 1.454, -0.257], [-3.777, 3.634, -0.257], [-5.036, -2.907, -0.257], [-1.259, 3.634, -0.257], [-1.259, -0.727, -0.257], [-2.518, 0.0, 0.257], [-3.777, 2.18, 0.257], [-1.259, 2.18, 0.257], [-2.518, 4.361, 0.257], [-3.777, -2.18, 0.257], [-5.036, 0.0, 0.257], [-1.259, 6.541, 0.257], [-2.518, 0.0, 1.799], [-3.777, 2.18, 1.799], [-1.259, 2.18, 1.799], [-2.518, 4.361, 1.799], [-3.777, -2.18, 1.799], [-5.036, 0.0, 1.799], [-1.259, 6.541, 1.799], [-1.259, 0.727, 2.313], [-2.518, 2.907, 2.313], [-5.036, -1.454, 2.313], [-1.259, 5.088, 2.313], [-2.518, -1.454, 2.313], [-3.777, 0.727, 2.313], [-5.036, 2.907, 2.313], [-1.259, 0.726, 3.854], [-2.518, 2.908, 3.855], [-5.033, -1.454, 3.854], [-1.263, 5.086, 3.859], [-2.516, -1.454, 3.855], [-3.777, 0.727, 3.857], [-5.039, 2.905, 3.856], [-3.778, 3.633, 4.362], [-1.262, -0.724, 4.366], [-5.036, -2.908, 4.369], [-3.774, -0.726, 4.371], [-2.516, 1.455, 4.367], [-5.039, 1.45, 4.371], [-1.253, 3.629, 4.37], [-3.775, 3.631, 5.898], [-5.038, -2.91, 5.907], [-2.515, 1.451, 5.904], [-1.258, -0.722, 5.903], [-3.778, -0.721, 5.917], [-5.042, 1.449, 5.915], [-1.256, 3.628, 5.916], [-3.782, -2.181, 6.409], [-3.774, 2.169, 6.405], [-2.512, 4.369, 6.41], [-1.267, 6.539, 6.43], [-1.255, 2.167, 6.431], [-2.511, 0.008, 6.43], [-5.037, -0.001, 6.44], [-3.784, -2.187, 7.936], [-3.768, 2.171, 7.931], [-2.518, 4.368, 7.936], [-1.254, 2.172, 7.986], [-0.006, -0.005, 7.986], [-2.517, 0.001, 7.987], [-5.036, -0.004, 8.014], [-2.536, -1.467, 8.436], [-5.016, 2.89, 8.431], [-2.515, 2.924, 8.429], [-5.032, -1.47, 8.511], [-3.768, 0.732, 8.513], [-1.271, 5.087, 8.514], [-1.257, 0.722, 8.542], [-2.617, -1.495, 9.78], [-4.947, 2.832, 9.776], [-2.501, 3.017, 9.772], [-1.309, 5.099, 9.926], [-3.737, 0.764, 9.927], [-5.018, -1.502, 9.923], [-1.258, 0.727, 10.022], [-5.034, -0.001, 11.351], [-1.711, -1.049, 11.369], [-2.576, 2.011, 11.363], [-4.518, -3.128, 11.366], [-3.777, 3.63, 13.075], [-3.742, -1.446, 13.068], [-4.422, 1.848, 13.081], [-1.9, 3.965, 13.068], [-0.683, 2.561, 13.102], [-1.208, 5.854, 13.087], [-3.142, 0.311, 13.091], [-1.254, 0.739, 13.127], [-1.876, -1.096, 14.852], [-4.4, -3.262, 14.851], [-2.528, 2.181, 14.852], [-5.035, 0.003, 14.848], [-1.256, 0.735, 16.577], [-3.772, -1.447, 16.571], [-1.883, 4.001, 16.571], [-4.403, 1.821, 16.573], [-1.255, 5.811, 16.573], [-3.776, 3.63, 16.573], [-0.63, 2.539, 16.578], [-3.144, 0.359, 16.571], [-1.88, -1.09, 18.3], [-4.403, -3.27, 18.298], [-2.513, 2.18, 18.299], [-5.037, 0.0, 18.298], [-1.252, 0.733, 20.02], [-3.772, -1.448, 20.027], [-1.886, 4.001, 20.025], [-4.4, 1.822, 20.024], [-1.258, 5.811, 20.027], [-3.773, 3.631, 20.024], [-0.626, 2.536, 20.02], [-3.145, 0.358, 20.027], [-1.882, -1.092, 21.752], [-4.39, -3.27, 21.748], [-2.517, 2.173, 21.749], [-5.041, 0.008, 21.748]]}}], "notes_on_the_results": {"notes": ["the search could add or remove atoms at the chemical potentials given, as if from a reservoir, and the interface energy includes what that gained; had the two crystals been their only source, with pure elements left over, the same cells would give −4.17 J/m², or less if those elements reacted in turn"]}, "run_times": ["structure search with the learned potential PET-MAD, 6 runs (202 to 288 atoms): 1,151 to 2,255 s each on 16 vCPUs (AMD EPYC, Intel Xeon).", "r²SCAN relaxation in our DFT code (206 atoms): 158 s on 16 vCPUs (Intel Xeon).", "r²SCAN single point in our DFT code (206 atoms): 1,320 s on 16 vCPUs (Intel Xeon)."]}